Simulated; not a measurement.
{"formula": "Sr11Mg2Si10", "space_group": "C2/m", "property": "magnetic ground state among collinear orders", "method": {"name": "r²SCAN", "program": "dft", "known_error": "On metals with no moment on V to Ni or in an f shell in our tests, it told rightly whether a magnet has a net moment or is an antiferromagnet in 4 of 7, gave moments to 7 of 18 that have no magnetic order, and made weak magnets' moments several times too large. Its competing phases and elements may have used one too. Put on one zero, their energies agreed within 0.13 meV per atom in nine of ten, but about one magnetic run in fifty ended in another state."}, "notes": ["The moments are spins alone, and a site's is that within a sphere whose radius is about 0.4 of its atom's shortest bond.", "A label such as Sr1 counts that element's sites, in the structure's order.", "No start had opposed spins.", "r²SCAN can give a metal moments that are too large, or that the real one lacks, and can choose the wrong order."], "caution": "Some of these results are doubtful; see the notes after them.", "structure": {"cell": {"a": 19.695, "b": 4.759, "c": 14.872, "beta": 112.09}, "sites": [["Sr", "2a", 0, 0, 0], ["Sr", "4i", 0.0717, 0, 0.4424], ["Sr", "4i", 0.1441, 0, 0.7162], ["Sr", "4i", 0.294, 0, 0.6223], ["Sr", "4i", 0.3425, 0, 0.8955], ["Sr", "4i", 0.4828, 0, 0.1971], ["Mg", "4i", 0.2801, 0, 0.0828], ["Si", "4i", 0.1113, 0, 0.2366], ["Si", "4i", 0.1433, 0, 0.9297], ["Si", "4i", 0.2398, 0, 0.2532], ["Si", "4i", 0.3307, 0, 0.4205], ["Si", "4i", 0.4544, 0, 0.4163]], "relaxed_in": "r²SCAN", "starting_structure": "a calculated one from the Materials Project"}, "values": {"magnetic_order": "ferromagnetic", "kind_of_order_is_decided_in_this_method": false, "net_moment_μB_per_formula_unit": 0.89, "magnetisation_T": 0.016, "site_moments_μB": {"Sr1": 0.1}, "spin_polarisation_at_fermi_level_percent": -22, "list_of_orders": [{"order": "parallel spins", "energy_meV_per_magnetic_atom": 0}, {"order": "no moments", "energy_meV_per_magnetic_atom": 139}]}, "ground_state": {"method": "r²SCAN", "program": "dft", "energy_above_hull_meV_per_atom": 6}, "notes_on_the_results": {"notes": ["By their coarse meshes of k-points, the list's energies can be several meV off.", "The polarisation is averaged over about 0.1 eV, and is negative since it favours the minority spin.", "This is the lowest state found from two collinear starts. The list's distances and energies, per magnetic atom, are from rougher runs with fewer k-points, on the structure relaxed from parallel spins. With the two compared states relaxed and with the full k-points, the best other state lies 127 meV per magnetic atom higher. Most of the moment lies outside the spheres of the atoms that count as magnetic, so these energies aren't couplings between those atoms' spins. The atoms that count as magnetic here are 1/11 of the Sr."]}}